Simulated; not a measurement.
{"formula": "Gd5Ru2O12", "space_group": "C2/m", "property": "a calculation that gave no result", "of": {"calculation": "a core-hole calculation", "settings": {"element": "Gd", "functional": "hse06"}}, "method": {"name": "a core-hole calculation in HSE06, for the crystal as relaxed in r²SCAN", "program": "dft"}, "notes": ["The remaining notes are on the crystal's structure and ground state.", "r²SCAN can choose the wrong magnetic order, or give one to a crystal that really has none."], "caution": "The crystal's structure or ground state is in some doubt; see the notes after the results.", "structure": {"cell": {"a": 12.471, "b": 5.846, "c": 7.429, "beta": 107.47}, "sites": [["Gd", "2a", 0, 0, 0], ["Gd", "4i", 0.304, 0, 0.1412], ["Gd", "4i", 0.3097, 0, 0.6697], ["Ru", "4h", 0, 0.2356, 0.5], ["O", "4i", 0.0003, 0, 0.69], ["O", "4i", 0.4996, 0, 0.3228], ["O", "8j", 0.1539, 0.2507, 0.0756], ["O", "8j", 0.162, 0.2564, 0.5811]], "relaxed_in": "r²SCAN", "starting_structure": "a calculated one from the Open Quantum Materials Database"}, "ground_state": {"method": "r²SCAN", "program": "dft", "energy_above_hull_meV_per_atom": 0, "magnetic_order": "antiferromagnetic"}, "notes_on_the_results": {"notes": ["The electrons did not reach self-consistency.", "The remaining notes are on the crystal's structure and ground state.", "Without a U, the gap in r²SCAN of a compound with moments on an open d shell can be several times too narrow.", "The ground state leaves out spin–orbit coupling, which is strong on Ru, and can change or remove the moments, and with them the order and any gap."]}, "run_times": {"this_calculation": ["HSE06 single point (38 atoms, 16 k-points, spin-polarised): 82 s on 16 vCPUs (AMD EPYC).", "PBEsol+U DFPT permittivity and Born charges with their ground state (38 atoms, 75 k-points, further k-points of its own for the field's response, spin-polarised): 6.3 min on 16 vCPUs (AMD EPYC).", "pydefect, image-charge correction: 1 s on 4 vCPUs (AMD EPYC).", "HSE06 ΔSCF core-level binding energy from a ground state and a core-hole run, with its SCF unconverged (76 atoms, 8 k-points, spin-polarised): 45 min on 32 vCPUs (Intel Xeon).", "Together these used 26 vCPU-hours."]}}